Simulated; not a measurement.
{"formula": "Ba4InO", "space_group": "Cmcm", "property": "surface energy and work function", "of": {"face": "(0 1 0)", "termination": "2 Ba, with In at 1.58 Å beneath it as cut"}, "method": {"name": "r²SCAN+rVV10 on a slab", "program": "dft", "known_error": "In our r²SCAN tests on four faces of Fe and Ni, work functions were 0.25 to 1.0 eV too low, and Fe's mean surface energy matched measurement; other magnets' are untested."}, "notes": ["The slab was started in the crystal's magnetic order, and no other was tried at the face.", "The surface stress is rough: in our test on one face of a metal, it went from 0.8 to 1.9 N/m with the mesh and the thickness.", "Layers, chains or molecules can stay where the learned potential left them, with forces under the limit, so the outer atoms' moves are unsure.", "The cut breaks no bond between nearest neighbours.", "The slab is bare and stoichiometric. A learned potential (PET-OMat) chose its cut and starting positions, from which r²SCAN+rVV10 relaxed it. A reconstruction may have been missed, and no other thickness was tried.", "The remaining notes are on the crystal's structure and ground state.", "r²SCAN+rVV10 can give a metal moments that are too large, or that the real one lacks, and can choose the wrong order."], "caution": "The crystal's structure or ground state is in some doubt; see the notes after the results.", "values": {"surface_energy_J_per_m2": 0.4, "cleavage_energy_meV_per_A2": 50.2, "work_function_eV": 2.3, "tensile_surface_stress_averaged_over_directions_N_per_m": 0.6, "outer_atoms_move_out_from_slab_middle_A": {"Ba": 0.08}}, "structure": {"cell": {"a": 5.581, "b": 20.223, "c": 7.759}, "sites": [["Ba", "4a", 0, 0, 0], ["Ba", "4c", 0, 0.4165, 0.25], ["Ba", "8f", 0, 0.1831, 0.0014], ["In", "4c", 0, 0.605, 0.25], ["O", "4c", 0, 0.9062, 0.25]], "relaxed_in": "r²SCAN+rVV10", "starting_structure": "a calculated one from the Alexandria database", "slab": {"atoms": 24, "thickness_A": 20.2, "surface_cell": {"a": 5.58, "b": 7.76, "gamma": 90.0}}}, "ground_state": {"method": "r²SCAN+rVV10", "program": "dft", "energy_above_hull_meV_per_atom": 27, "magnetic_order": "ferromagnetic", "kind_of_order_is_decided_in_this_method": false}, "notes_on_the_results": {"notes": ["Another cut of this face gives 0.46 J/m².", "The remaining notes are on the crystal's structure and ground state.", "The magnetic order is undecided, since a rougher run with opposed spins, which are slight within the atomic spheres, ended near or below parallel spins and wasn't followed up."]}, "run_times": {"this_property": ["The learned potential PET-OMat, first guess at the structure, which DFT may not use (12 atoms): 7 s on 4 vCPUs (Intel Xeon).", "The learned potential PET-OMat, screening and relaxations of candidate slabs, 3 runs (at most 96 atoms): from 77 s (1 face) to 11 min (15 faces) on 16 vCPUs, summing to 15 min.", "r²SCAN+rVV10 relaxation in a fixed cell, 4 runs (spin-polarised, cell with vacuum): from 85 s (24 atoms, 35 k-points, 5 steps) to 9.4 min (48 atoms, 16 k-points, 11 steps) on 16 vCPUs (AMD EPYC), summing to 16 min.", "r²SCAN+rVV10 single point, 7 runs (spin-polarised): from 78 s (12 atoms, 490 k-points) to 5.0 min (48 atoms, 30 k-points, cell with vacuum) on 16 vCPUs (AMD EPYC), summing to 19 min.", "Together these used 13 vCPU-hours.", "These runs were for 4 cuts of its faces together."]}}